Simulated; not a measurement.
{"formula": "LaPO4", "space_group": "P2_1/c", "property": "the formation energy and the cohesive energy", "method": {"name": "the RPA on formation and cohesion, starting from the crystal as relaxed in r²SCAN", "program": "VASP 6.6.1", "as_run": ["VASP calculated the energy by the RPA, with exact exchange, on r²SCAN's orbitals, for the structure that r²SCAN relaxed, and moved no atom."], "by_quantity": ["formation energy: RPA"], "in_general": "Exact exchange plus correlation in the random-phase approximation (RPA), on r²SCAN's orbitals, for the relaxed crystal, its elements and most free atoms, without vibrations. It takes metals and magnets. In our tests it missed 41 measured formation enthalpies by 0.05 eV per atom on average, and r²SCAN by 0.07. Twelve light insulators' cohesive energies were 0.1 to 0.4 eV per atom below the measurements in Goldzak et al. (2022). VASP gives the exchange and correlation energies. In a second check, our DFT code repeats them for the crystal and most elements, but no free atom. Our own scripts combine and extrapolate runs with several cutoffs, k-meshes, boxes and frozen cores.", "caveats": ["In our tests the RPA bound most nonmagnetic oxides and fluorides too weakly, usually by under 0.1 eV per atom, and at worst by about 0.2.", "The error is judged from the changes with the k-mesh and from tests against a second program. It leaves out the RPA's own error.", "The RPA's orbitals, r²SCAN's and not PBEsol's, were chosen here partly because they matched measured energies and volumes slightly better, in tests that may have included this crystal."]}, "notes": ["VASP calculated the energy by the RPA, with exact exchange, on r²SCAN's orbitals, for the structure that r²SCAN relaxed, and moved no atom.", "The error is judged from the changes with the k-mesh and from tests against a second program. It leaves out the RPA's own error. Between two forms of one formula the elements cancel, which usually leaves an error of 0.01 to 0.025 eV per atom. The calculations went as far as 16 k-points for LaPO₄."], "values": {"formation_energy_by_the_RPA_in_eV_per_atom": -3.26, "cohesive_energy_by_the_RPA_in_eV_per_atom": null}, "structure": {"cell": {"a": 6.511, "b": 7.098, "c": 8.299, "beta": 126.42}, "sites": [["La", "4e", 0.1818, 0.16, 0.2826], ["P", "4e", 0.3078, 0.6637, 0.1953], ["O", "4e", 0.1172, 0.6694, 0.6194], ["O", "4e", 0.1959, 0.5078, 0.2507], ["O", "4e", 0.3292, 0.6074, 0.0264], ["O", "4e", 0.4187, 0.215, 0.1291]], "relaxed_in": "r²SCAN", "starting_structure": "a measured one from the Crystallography Open Database"}, "notes_on_the_results": {"notes": ["Formation energy by the RPA: −3.26 ± 0.03 eV per atom, from double hcp La (space group P6_3/mmc), black P (space group Cmce) and O₂ molecules, whose energies were found beforehand. Solid La and P are as r²SCAN+rVV10 relaxed them.", "r²SCAN itself gives a formation energy of −3.298 eV per atom. In our tests the RPA bound most nonmagnetic oxides and fluorides too weakly, usually by under 0.1 eV per atom, and at worst by about 0.2.", "There is no cohesive energy by the RPA, since this set-up has no energy for a free atom of La. r²SCAN itself gives a cohesive energy of 6.41 eV per atom."], "on_the_method": {"uncertainty_of_the_calculation": {"formation energy": "0.03 eV per atom"}}}, "run_times": {"this_calculation": ["Choice of k-meshes: 2 s on 4 vCPUs (AMD EPYC).", "VASP, r²SCAN ground state, 4 runs (24 atoms): from 76 s (2 k-points) to 28 min (6×6×6 k-mesh) on 16 vCPUs, summing to 37 min.", "VASP, RPA@r²SCAN total energy with its ground state (24 atoms, 2 k-points, 540 eV cutoff, all bands, 360 eV response cutoff): 1.8 h on 32 vCPUs (AMD EPYC).", "VASP, RPA@r²SCAN total energy at reduced cutoffs with its ground state (24 atoms, 2 k-points, 400 eV cutoff, bands to 220 eV, 150 eV response cutoff): 6.5 min on 16 vCPUs (Intel Xeon).", "VASP, RPA@r²SCAN total energy at reduced cutoffs with its ground state, 2 runs (24 atoms, 400 eV cutoff, bands to 220 eV, 150 eV response cutoff): 34 min (2×2×2 k-mesh) and 1.8 h (16 k-points) on 32 vCPUs.", "Together these used 144 vCPU-hours."]}}